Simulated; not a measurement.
{"formula": "Ba2(C3O3N3)(OCN)", "space_group": "P-1", "property": "phonon spectrum", "method": {"name": "harmonic phonons by finite displacements in r²SCAN", "program": "The DFT code for the forces and phonopy 4.13 for the interpolation, with our own scripts for the force constants and sums", "known_error": "In our tests of r²SCAN on insulators without moments, the highest optical frequency at Γ, without any longitudinal shift, was typically 1.3% from the measured one (91 crystals) and the entropy at 298 K 1.2% (62), with nine in ten within about 6 and 4%, but one soft polar mode was 30% too low."}, "notes": ["The force constants are from frozen waves at 8 distinct wavevectors, on a superlattice that is at least 13 Å across.", "The LO–TO splitting is from Born charges and ε∞ found by perturbation theory with r²SCAN.", "The optical frequencies at Γ are without the shift of the longitudinal modes.", "The sums over the modes are given whether or not the crystal survives to each temperature, and leave out anharmonicity and thermal expansion.", "An instability between the calculated wavevectors could be missed, as could a weak one to a uniform strain.", "The Debye temperature is that of a Debye spectrum with the same mean frequency, and can lie far from the usual one, which rests on the sound waves.", "The dispersion's lines are in the reciprocal axes of the conventional cell, and run from Γ up to the wave that doubles the primitive cell. A point with * is interpolated, which is least sure for the lowest branches, and can make a real mode imaginary. At ζ = 0 the longitudinal modes have their shift for that direction.", "Wavevectors q are in the reciprocal axes of the conventional cell.", "The remaining notes are on the crystal's structure and ground state.", "A real form can lie above another if it is made at high pressure or temperature. DFT can also misrank two forms, as r²SCAN puts rutile above anatase, and hcp Co above bcc.", "The gap in r²SCAN is typically 20 to 30% too narrow, by our tests."], "values": {"has_imaginary_modes": false, "highest_frequency_cm-1": 2271, "optical_frequencies_at_gamma_cm-1": [51, 59, 63, 70, 79, 83, 90, 94, 108, 109, 118, 123, 128, 130, 134, 148, 150, 151, 160, 162, 168, 172, 174, 174, 182, 187, 187, 192, 204, 207, 220, 236, 249, 264, 265, 279, 303, 460, 460, 476, 478, 597, 598, 605, 606, 612, 614, 626, 635, 716, 717, 745, 748, 800, 805, 806, 810, 839, 850, 978, 978, 1135, 1135, 1140, 1141, 1244, 1244, 1275, 1275, 1404, 1421, 1429, 1437, 1463, 1470, 1476, 1488, 1549, 1562, 2227, 2242], "highest_longitudinal_frequency_at_gamma_cm-1": 2267, "frequencies_at_zone_boundary_cm-1": {"q = (0, 0, 1/2)": [30, 35, 37, 44, 55, 68, 73, 75, 80, 87, 99, 108, 117, 118, 128, 133, 133, 141, 144, 154, 159, 160, 164, 166, 171, 175, 176, 180, 188, 189, 190, 203, 211, 223, 245, 249, 262, 266, 300, 300, 461, 461, 477, 478, 597, 598, 605, 607, 614, 614, 628, 635, 716, 717, 745, 748, 800, 805, 806, 810, 845, 850, 978, 978, 1135, 1135, 1140, 1142, 1244, 1244, 1275, 1275, 1405, 1421, 1431, 1441, 1463, 1471, 1476, 1492, 1552, 1559, 2227, 2246], "q = (1/2, 1/2, 0)": [36, 53, 56, 63, 64, 68, 74, 78, 83, 87, 107, 107, 111, 117, 123, 130, 131, 142, 143, 150, 156, 160, 166, 169, 170, 172, 176, 185, 185, 191, 192, 196, 222, 226, 245, 252, 265, 265, 279, 286, 460, 465, 476, 476, 598, 599, 605, 605, 612, 614, 626, 635, 716, 718, 743, 744, 801, 805, 806, 811, 839, 850, 978, 979, 1137, 1139, 1141, 1143, 1244, 1244, 1275, 1277, 1418, 1420, 1425, 1458, 1471, 1481, 1487, 1524, 1556, 1565, 2226, 2271], "q = (0, 1/2, 0)": [37, 48, 56, 68, 72, 72, 75, 77, 87, 89, 101, 102, 110, 113, 128, 133, 134, 141, 146, 146, 154, 160, 166, 170, 177, 177, 179, 185, 187, 191, 196, 201, 202, 215, 240, 253, 259, 266, 277, 297, 460, 461, 479, 480, 598, 598, 606, 607, 613, 615, 629, 633, 717, 719, 743, 744, 800, 805, 806, 810, 839, 850, 978, 979, 1136, 1136, 1140, 1143, 1244, 1244, 1275, 1276, 1408, 1421, 1442, 1460, 1467, 1473, 1481, 1533, 1556, 1566, 2236, 2247], "q = (1/2, 0, 0)": [40, 56, 64, 66, 72, 73, 80, 83, 83, 85, 90, 106, 110, 113, 128, 130, 141, 145, 147, 149, 150, 161, 167, 170, 172, 174, 179, 180, 189, 189, 190, 202, 215, 227, 240, 249, 263, 264, 280, 287, 460, 460, 478, 481, 598, 598, 605, 605, 613, 615, 628, 633, 717, 718, 742, 743, 801, 805, 806, 811, 839, 849, 979, 979, 1137, 1139, 1141, 1143, 1244, 1244, 1275, 1276, 1407, 1413, 1444, 1461, 1470, 1478, 1490, 1538, 1554, 1563, 2237, 2244], "q = (1/2, 0, 1/2)": [45, 53, 68, 68, 74, 75, 82, 82, 87, 93, 99, 103, 106, 109, 123, 125, 141, 143, 146, 151, 155, 159, 161, 168, 171, 174, 178, 179, 188, 190, 191, 203, 219, 224, 245, 247, 262, 264, 283, 284, 459, 461, 478, 481, 598, 598, 605, 605, 613, 615, 628, 633, 717, 718, 742, 743, 801, 805, 806, 811, 839, 849, 979, 979, 1138, 1139, 1141, 1143, 1244, 1244, 1275, 1276, 1409, 1414, 1445, 1453, 1472, 1480, 1490, 1533, 1556, 1561, 2237, 2243], "q = (0, 1/2, 1/2)": [52, 54, 56, 69, 70, 74, 75, 80, 87, 90, 102, 106, 106, 114, 125, 132, 136, 144, 145, 150, 157, 159, 164, 164, 168, 172, 181, 185, 186, 188, 193, 200, 209, 218, 248, 249, 259, 263, 282, 297, 460, 460, 478, 481, 597, 598, 606, 607, 612, 615, 628, 633, 717, 718, 743, 744, 800, 805, 806, 810, 841, 850, 979, 979, 1136, 1136, 1140, 1142, 1244, 1244, 1275, 1276, 1406, 1421, 1449, 1454, 1472, 1474, 1487, 1512, 1559, 1564, 2237, 2246], "q = (1/2, 1/2, 1/2)": [53, 56, 58, 61, 67, 70, 73, 81, 90, 92, 101, 105, 106, 115, 125, 130, 133, 139, 148, 148, 152, 154, 163, 168, 172, 173, 175, 176, 186, 190, 201, 201, 221, 221, 248, 248, 264, 266, 282, 285, 460, 464, 476, 476, 597, 599, 605, 606, 612, 614, 627, 635, 716, 718, 743, 744, 801, 805, 806, 811, 840, 849, 978, 979, 1137, 1139, 1141, 1142, 1244, 1244, 1275, 1277, 1415, 1425, 1428, 1454, 1475, 1483, 1487, 1516, 1555, 1563, 2226, 2268]}, "dispersion_cm-1": {"(ζ, 0, 0)": {"ζ = 0": [0, 0, 0, 51, 59, 63, 70, 79, 83, 90, 94, 108, 111, 118, 123, 128, 131, 148, 150, 151, 154, 160, 162, 172, 173, 174, 182, 187, 187, 191, 204, 207, 216, 222, 236, 249, 264, 265, 279, 303, 460, 461, 477, 478, 598, 598, 605, 606, 613, 614, 627, 635, 716, 717, 745, 748, 800, 805, 806, 810, 839, 850, 978, 978, 1135, 1138, 1140, 1142, 1244, 1244, 1275, 1275, 1414, 1421, 1437, 1441, 1463, 1476, 1487, 1536, 1551, 1562, 2227, 2249], "ζ = 1/4*": [25, 42, 54, 60, 66, 69, 72, 82, 85, 88, 93, 99, 108, 114, 126, 128, 134, 143, 148, 151, 156, 160, 165, 169, 174, 177, 180, 182, 188, 194, 201, 202, 213, 224, 239, 249, 263, 264, 280, 294, 460, 461, 477, 480, 597, 598, 605, 606, 613, 615, 628, 634, 716, 718, 744, 746, 801, 805, 806, 811, 839, 849, 979, 979, 1136, 1139, 1140, 1142, 1244, 1244, 1274, 1277, 1412, 1416, 1441, 1452, 1465, 1476, 1489, 1537, 1552, 1563, 2231, 2247], "ζ = 1/2": [40, 56, 64, 66, 72, 73, 80, 83, 83, 85, 90, 106, 110, 113, 128, 130, 141, 145, 147, 149, 150, 161, 167, 170, 172, 174, 179, 180, 189, 189, 190, 202, 215, 227, 240, 249, 263, 264, 280, 287, 460, 460, 478, 481, 598, 598, 605, 605, 613, 615, 628, 633, 717, 718, 742, 743, 801, 805, 806, 811, 839, 849, 979, 979, 1137, 1139, 1141, 1143, 1244, 1244, 1275, 1276, 1407, 1413, 1444, 1461, 1470, 1478, 1490, 1538, 1554, 1563, 2237, 2244]}, "(0, ζ, 0)": {"ζ = 0": [0, 0, 0, 51, 59, 63, 70, 79, 83, 90, 94, 108, 109, 118, 123, 128, 131, 138, 148, 151, 160, 162, 166, 172, 173, 174, 180, 182, 187, 192, 204, 207, 217, 225, 236, 250, 265, 265, 279, 303, 460, 461, 478, 478, 598, 598, 606, 606, 613, 614, 628, 635, 715, 717, 745, 748, 800, 805, 806, 810, 839, 850, 978, 978, 1135, 1135, 1140, 1143, 1244, 1244, 1275, 1276, 1404, 1421, 1437, 1461, 1463, 1470, 1476, 1537, 1551, 1562, 2227, 2250], "ζ = 1/4*": [21, 37, 52, 55, 63, 71, 75, 77, 86, 89, 91, 103, 108, 116, 124, 129, 134, 138, 143, 150, 160, 164, 168, 170, 172, 177, 180, 183, 188, 194, 199, 208, 210, 217, 238, 251, 262, 266, 279, 300, 461, 461, 478, 479, 597, 598, 606, 607, 613, 615, 628, 634, 716, 718, 743, 747, 800, 805, 806, 810, 839, 850, 978, 979, 1135, 1136, 1140, 1143, 1243, 1244, 1275, 1276, 1406, 1422, 1438, 1460, 1464, 1472, 1478, 1536, 1552, 1564, 2231, 2249], "ζ = 1/2": [37, 48, 56, 68, 72, 72, 75, 77, 87, 89, 101, 102, 110, 113, 128, 133, 134, 141, 146, 146, 154, 160, 166, 170, 177, 177, 179, 185, 187, 191, 196, 201, 202, 215, 240, 253, 259, 266, 277, 297, 460, 461, 479, 480, 598, 598, 606, 607, 613, 615, 629, 633, 717, 719, 743, 744, 800, 805, 806, 810, 839, 850, 978, 979, 1136, 1136, 1140, 1143, 1244, 1244, 1275, 1276, 1408, 1421, 1442, 1460, 1467, 1473, 1481, 1533, 1556, 1566, 2236, 2247]}, "(0, 0, ζ)": {"ζ = 0": [0, 0, 0, 51, 59, 65, 70, 79, 83, 90, 105, 108, 115, 118, 128, 131, 134, 144, 148, 151, 151, 162, 164, 172, 173, 174, 179, 182, 187, 191, 194, 204, 207, 221, 236, 249, 264, 265, 298, 303, 460, 461, 477, 478, 597, 598, 605, 606, 614, 614, 629, 635, 716, 717, 745, 748, 800, 805, 806, 810, 845, 850, 978, 978, 1135, 1135, 1140, 1141, 1243, 1244, 1275, 1275, 1405, 1421, 1435, 1437, 1463, 1472, 1476, 1494, 1550, 1562, 2227, 2246], "ζ = 1/4*": [16, 21, 33, 48, 55, 66, 72, 77, 82, 92, 100, 108, 115, 118, 129, 132, 134, 143, 145, 152, 157, 163, 164, 168, 172, 175, 176, 181, 187, 191, 192, 204, 209, 222, 240, 250, 262, 266, 299, 302, 461, 461, 477, 478, 597, 598, 605, 606, 614, 614, 629, 635, 716, 717, 745, 748, 800, 805, 806, 810, 845, 850, 978, 978, 1135, 1135, 1140, 1141, 1244, 1244, 1275, 1275, 1405, 1421, 1432, 1440, 1463, 1471, 1476, 1493, 1551, 1560, 2227, 2246], "ζ = 1/2": [30, 35, 37, 44, 55, 68, 73, 75, 80, 87, 99, 108, 117, 118, 128, 133, 133, 141, 144, 154, 159, 160, 164, 166, 171, 175, 176, 180, 188, 189, 190, 203, 211, 223, 245, 249, 262, 266, 300, 300, 461, 461, 477, 478, 597, 598, 605, 607, 614, 614, 628, 635, 716, 717, 745, 748, 800, 805, 806, 810, 845, 850, 978, 978, 1135, 1135, 1140, 1142, 1244, 1244, 1275, 1275, 1405, 1421, 1431, 1441, 1463, 1471, 1476, 1492, 1552, 1559, 2227, 2246]}}, "density_of_states": {"bin_width_cm-1": 200, "percent_of_modes": [37, 11, 7, 12, 10, 5, 5, 12, 0, 0, 0, 2]}, "mean_frequency_cm-1": 613, "mean_frequency_by_element_cm-1": {"Ba": 94, "C": 951, "O": 485, "N": 664}, "debye_temperature_of_the_mean_frequency_K": 1177, "widest_gap_cm-1": 660, "branch_groups": [{"branches": 38, "range_cm-1": [0, 268], "kinetic_energy_percent": {"Ba": 31, "O": 30, "N": 27, "C": 12}}, {"branches": 2, "range_cm-1": [277, 303], "kinetic_energy_percent": {"O": 67, "N": 29}}, {"branches": 2, "range_cm-1": [459, 465], "kinetic_energy_percent": {"O": 85, "N": 11}}, {"branches": 2, "range_cm-1": [475, 481], "kinetic_energy_percent": {"O": 85, "N": 12}}, {"branches": 6, "range_cm-1": [597, 616], "kinetic_energy_percent": {"C": 39, "N": 35, "O": 26}}, {"branches": 2, "range_cm-1": [626, 635], "kinetic_energy_percent": {"C": 70, "N": 16, "O": 14}}, {"branches": 2, "range_cm-1": [715, 719], "kinetic_energy_percent": {"O": 75, "C": 23}}, {"branches": 2, "range_cm-1": [742, 748], "kinetic_energy_percent": {"C": 38, "O": 33, "N": 29}}, {"branches": 4, "range_cm-1": [800, 811], "kinetic_energy_percent": {"C": 84}}, {"branches": 2, "range_cm-1": [839, 851], "kinetic_energy_percent": {"C": 65, "N": 32}}, {"branches": 2, "range_cm-1": [978, 979], "kinetic_energy_percent": {"N": 97}}, {"branches": 4, "range_cm-1": [1135, 1144], "kinetic_energy_percent": {"N": 65, "O": 25}}, {"branches": 2, "range_cm-1": [1243, 1244], "kinetic_energy_percent": {"N": 53, "C": 47}}, {"branches": 2, "range_cm-1": [1274, 1277], "kinetic_energy_percent": {"O": 55, "N": 42}}, {"branches": 8, "range_cm-1": [1404, 1542], "kinetic_energy_percent": {"C": 68, "N": 21, "O": 11}}, {"branches": 2, "range_cm-1": [1549, 1566], "kinetic_energy_percent": {"C": 77, "O": 21}}, {"branches": 2, "range_cm-1": [2226, 2271], "kinetic_energy_percent": {"C": 69, "N": 25}}], "zero_point_energy_meV_per_atom": 114.1, "vibrational_free_energy_meV_per_atom": {"50 K": 114, "100 K": 112, "200 K": 101, "298 K": 85, "600 K": 6, "1000 K": -146}, "vibrational_entropy_J_per_K_mol_atoms": {"50 K": 2.2, "100 K": 6.3, "200 K": 13.3, "298 K": 18.7, "600 K": 30.8, "1000 K": 41.7}, "isochoric_heat_capacity_J_per_K_mol_atoms": {"50 K": 4.0, "100 K": 8.1, "200 K": 12.1, "298 K": 14.8, "600 K": 19.9, "1000 K": 22.6}, "isochoric_specific_heat_at_298_K_J_per_g_K": 0.467, "mean_on_site_force_constant_N_per_m": {"Ba": 89, "C": 872, "O": 389, "N": 583}, "rms_displacement_along_one_axis_at_298_K_Å": {"Ba": 0.108, "C": 0.107, "O": 0.129, "N": 0.121}, "rms_displacement_along_one_axis_at_0_K_Å": {"Ba": 0.04, "C": 0.057, "O": 0.067, "N": 0.064}, "rms_displacement_by_axis_at_298_K_Å": {"Ba": {"a": 0.103, "b": 0.097, "c": 0.122}, "C": {"a": 0.098, "b": 0.097, "c": 0.118}, "O": {"a": 0.108, "b": 0.111, "c": 0.152}, "N": {"a": 0.106, "b": 0.105, "c": 0.139}}}, "structure": {"cell": {"a": 6.937, "b": 7.123, "c": 9.141, "alpha": 83.25, "beta": 76.47, "gamma": 61.22}, "sites": [["Ba", "2i", 0.1203, 0.1906, 0.1268], ["Ba", "2i", 0.2399, 0.2156, 0.6227], ["C", "2i", 0.2063, 0.756, 0.5086], ["C", "2i", 0.2271, 0.6935, 0.1537], ["C", "2i", 0.4019, 0.4278, 0.8505], ["C", "2i", 0.4416, 0.3498, 0.2349], ["O", "2i", 0.0345, 0.8471, 0.1361], ["O", "2i", 0.1012, 0.6571, 0.5556], ["O", "2i", 0.2299, 0.3941, 0.8734], ["O", "2i", 0.4526, 0.17, 0.285], ["N", "2i", 0.2366, 0.5074, 0.2138], ["N", "2i", 0.3023, 0.8568, 0.4616], ["N", "2i", 0.3743, 0.6213, 0.7944], ["N", "2i", 0.4055, 0.7314, 0.1167]], "relaxed_in": "r²SCAN", "starting_structure": "a measured one from the Crystallography Open Database"}, "ground_state": {"method": "r²SCAN", "program": "dft", "energy_above_hull_meV_per_atom": 28, "magnetic_order": "none"}, "notes_on_the_results": {"notes": ["The zone's boundary is listed only where a wave doubles the cell. The softest mode there has 64% of its kinetic energy on Ba, 13% on O, 12% on N and 10% on C.", "The remaining notes are on the crystal's structure and ground state.", "The crystal lies 28 meV per atom above another structure of this formula, one from the Materials Project in space group R-3c."]}, "run_times": {"this_property": ["r²SCAN single point, 379 runs: from 6 s (28 atoms, 32 k-points) to 23 s (56 atoms, 16 k-points) on 16 vCPUs (AMD EPYC), summing to 94 min.", "r²SCAN DFPT permittivity and Born charges with their ground state (28 atoms, 40 k-points, further k-points of its own for the field's response): 23 s on 16 vCPUs (AMD EPYC).", "phonopy, phonon spectrum and thermal properties from given force constants (28 atoms): 16 s on 4 vCPUs (AMD EPYC).", "phonopy, phonon density of states from given force constants (28 atoms): 7 s on 4 vCPUs (AMD EPYC).", "phonopy, phonon dispersion from given force constants (28 atoms): 2 s on 4 vCPUs (AMD EPYC).", "Together these used 25 vCPU-hours."]}}